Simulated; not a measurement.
{"formula": "Cu3PSe4", "space_group": "Pmn2_1", "property": "band gap", "method": {"name": "HSE06, without phonons or spin–orbit coupling, but for the values that name the coupling", "program": "dft", "known_error": "In our tests on 80 compounds of Cu or Ag, HSE06 missed the measured gap by 0.35 eV on average, and was usually too narrow."}, "values": {"band_gap_eV": 1.07, "gap_type": "direct", "valence_top_at": "Γ", "conduction_bottom_at": "Γ", "least_direct_gap_eV": 1.07, "band_gap_with_spin_orbit_eV": 1.04}, "measured": ["The measured optical gap is 1.4 eV, at room temperature, by diffuse reflectance, on a powder, taken here to be of the form with space group Pmn2_1 (Foster et al., arXiv:1209.5780, 2012).", "A measured optical gap includes the effect of vibrations, which usually narrow it, by as much as 1 eV in the widest gaps. The exciton's binding lowers it too, and only some calculations include that. It can lie above a calculated one where the gap is indirect or forbidden, or where it is read from a Tauc plot, which depends on the kind of transition that is assumed.", "Measured: band gap 1.4 eV (powder, 295 K, diffuse reflectance).", "Measured: band gap 1.35 eV (optical band gap)."], "structure": {"cell": {"a": 7.675, "b": 6.667, "c": 6.377}, "sites": [["Cu", "2a", 0, 0.1538, 0], ["Cu", "4b", 0.2465, 0.3242, 0.4897], ["P", "2a", 0, 0.8275, 0.4989], ["Se", "2a", 0, 0.1453, 0.6231], ["Se", "2a", 0, 0.8214, 0.1424], ["Se", "4b", 0.2427, 0.6639, 0.6168]], "relaxed_in": "r²SCAN", "starting_structure": "a measured one from the Crystallography Open Database"}, "ground_state": {"method": "r²SCAN", "program": "dft", "energy_above_hull_meV_per_atom": 0, "band_gap_eV": 0.34, "magnetic_order": "none"}, "notes_on_the_results": {"notes": ["The gap with spin–orbit coupling is HSE06's, less the 0.03 eV that the coupling takes from the gap in r²SCAN on this structure."]}, "run_times": {"this_property": ["HSE06 single point with band energies (16 atoms, 54 k-points, bands at 3 k-points): 9.8 min on 16 vCPUs (Intel Xeon).", "r²SCAN+SOC single point with band energies (16 atoms, 48 k-points, with a search for the band edges): 10 min on 16 vCPUs (AMD EPYC).", "Together these used 5.3 vCPU-hours.", "Of these, the runs added for a study of the band edges with spin–orbit coupling used 2.7 vCPU-hours."]}}